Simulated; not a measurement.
{"material": "CaPdSn", "space_group": "Pnma (62)", "method": "Plane-wave PAW DFT in our DFT code, on a perfect, fully ordered crystal, which may really be disordered, or stable only at another pressure or temperature. The main method, r²SCAN, relaxed it at 0 K within its space group, and searched its primitive cell for a lower electronic or magnetic state. Its Fermi surface is in r²SCAN, PBEsol, LAK (the meta-GGA of Lebeda, Aschebrock and Kümmel), HSE06 and r²SCAN with spin–orbit coupling, all from that structure and any moments, with no further search. Spin–orbit coupling is left out unless it's named. The interpolated bands were cut into sheets at a row of energies, for a thermal mean at 295 K, and Chambers's formula was summed over the electrons' semiclassical orbits on them, without magnetic breakdown. Except in any section on phonons, the scattering isn't calculated. Every state is assumed to have either the same mean free path λ or the same relaxation time, whose size then cancels from the weak-field Hall coefficient. In r²SCAN, PBEsol and r²SCAN with spin–orbit coupling the sheets are the program's coarser ones, since the run with the usual ones failed. The Hall tensors for assumed scattering in r²SCAN, PBEsol and r²SCAN with spin–orbit coupling, at 295 K, and any bands' parts of them, come instead from further runs, in which our own code summed the weak-field limit of Chambers's formula over the sheets' triangles, with no orbits. Those sheets were cut at the usual accuracy, though in PBEsol and r²SCAN with spin–orbit coupling without the program's optional refinement.", "definitions": "The Hall tensor R is that of E = (R B) × J, and is negative for electrons. Its mean is a third of its trace. The Hall density is 1/|eR|, from that mean, and counts the carriers only for a single round pocket. ρλ is the resistivity times an equal path, and its mean is that of the mean conductivity. The Hall mobility is the size of the mean R over the mean resistivity, so in an anisotropic metal it mixes directions. It's left out where the anisotropy is extreme, or puts it above the mobility for every choice of axes. The ballistic conductance is per area of the named plane. x lies along a, y in the plane of a and b, and z at right angles to both.", "tests": "Our tests, as shares of a Hall tensor's largest component (or of 0.5e-10 m³/C, if that is more), for assumed scattering: in the main method, finer meshes and sheets moved about 4,000 metals' tensors at 0 K by a median 0.3%, about one in 100 by over 10%, and the worst by 56%. Our own sum over the triangles stands in for the orbits where the usual sheets failed, where ρλ differs over tenfold between directions, or where the tensors at 0 and 295 K lie very far apart. In PBEsol, VASP with BoltzTraP2 repeated 131 cells of up to 8 atoms within a median 2.5% for equal paths and 5% for equal times, though a tenth were over about 20% off, and the worst 73%. The finer settings moved the mean transverse magnetoresistance at 100 T nm by a median 0.3% of itself and up to 20%, where it's over 0.001%. HSE06's k-mesh is twice as coarse as the others', and neither it nor the phonons' meshes were tested.", "lab_check": "Our Hall coefficients missed their lab check, which was fixed beforehand for equal paths. In 15 nonmagnetic compounds at room temperature, two of them silicides and none an aluminide, the main method's differed from the measured ones by a median 59%, with one sign wrong, and 5 of 14 elements' signs were wrong too. For equal times the compounds' differed by 57%, with no sign wrong. With the phonons' own scattering they differed by 39%, with no sign wrong, in the 14 that gave a value. Most of the measurements are of films or were read off figures, and three doubtful ones were left out. Other studies of three of our worst misses, which we looked for only afterwards, differ from those used by up to tenfold and lie nearer to ours, so these figures may overstate our errors up to twofold.", "series": ["Crystals in Pnma with 4 Pd, 4 Sn and 4 X in the primitive cell: Hall coefficients", "Crystals in Pnma with 4 Ca, 4 Sn and 4 X in the primitive cell: Hall coefficients", "Crystals in Pnma with 4 Ca, 4 Pd and 4 X in the primitive cell: Hall coefficients"], "doubts": ["Some of these results are doubtful; see the notes after them."], "with_the_phonons'_scattering": "Its phonons weren't calculated, so its stability is unchecked too.", "Hall_coefficient_at_295_K_for_assumed_scattering_1e-10_m3_C": {"r²SCAN": {"equal_mean_free_paths": {"field along a": 1.51, "field along b": -3.93, "field along c": -4.42, "mean": -2.28}, "equal_relaxation_times": {"field along a": 2.73, "field along b": -2.42, "field along c": -1.69, "mean": -0.459}}, "PBEsol": {"equal_mean_free_paths": {"field along a": 1.01, "field along b": -3.36, "field along c": -3.83, "mean": -2.06}, "equal_relaxation_times": {"field along a": 2.12, "field along b": -2.62, "field along c": -2.1, "mean": -0.864}}, "LAK": {"equal_mean_free_paths": {"field along a": 1.44, "field along b": -3.53, "field along c": -4.05, "mean": -2.05}, "equal_relaxation_times": {"field along a": 2.63, "field along b": -2.13, "field along c": -1.44, "mean": -0.313}}, "HSE06": {"equal_mean_free_paths": {"field along a": 1.53, "field along b": -3.88, "field along c": -4.49, "mean": -2.28}, "equal_relaxation_times": {"field along a": 2.66, "field along b": -2.39, "field along c": -2.4, "mean": -0.712}}, "r²SCAN with spin–orbit coupling": {"equal_mean_free_paths": {"field along a": 1.4, "field along b": -4.26, "field along c": -4.84, "mean": -2.57}, "equal_relaxation_times": {"field along a": 2.96, "field along b": -2.56, "field along c": -1.81, "mean": -0.468}}}, "its_mean_for_equal_paths": {"sign": "All 5 methods with a value have it negative, though they share that assumption.", "range_across_methods_1e-10_m3_C": 0.52, "as_percent_of_their_mean_size": 23.0}, "from_that_mean": {"r²SCAN": {"sign": "as of electrons", "Hall_density_1e22_per_cm3": 2.74, "Hall_density_per_atom": 0.621, "Hall_mobility_for_each_nm_of_path_cm2_V_s": 1.13}, "PBEsol": {"sign": "as of electrons", "Hall_density_1e22_per_cm3": 3.03, "Hall_density_per_atom": 0.687, "Hall_mobility_for_each_nm_of_path_cm2_V_s": 1.05}, "LAK": {"sign": "as of electrons", "Hall_density_1e22_per_cm3": 3.05, "Hall_density_per_atom": 0.691, "Hall_mobility_for_each_nm_of_path_cm2_V_s": 1.02}, "HSE06": {"sign": "as of electrons", "Hall_density_1e22_per_cm3": 2.74, "Hall_density_per_atom": 0.621, "Hall_mobility_for_each_nm_of_path_cm2_V_s": 1.11}, "r²SCAN with spin–orbit coupling": {"sign": "as of electrons", "Hall_density_1e22_per_cm3": 2.43, "Hall_density_per_atom": 0.551, "Hall_mobility_for_each_nm_of_path_cm2_V_s": 1.24}}, "by_band_in_r²SCAN_for_equal_paths": {"about": "The bands near the Fermi level, upwards in energy, but for those with next to no part. Two that a screw axis sticks together on a face of the zone count as one.", "bands": [{"percent_of_the_conductivity": 0.6, "part_of_the_mean_Hall_coefficient_1e-10_m3_C": 0.451}, {"percent_of_the_conductivity": 46.9, "part_of_the_mean_Hall_coefficient_1e-10_m3_C": 2.36}, {"percent_of_the_conductivity": 52.3, "part_of_the_mean_Hall_coefficient_1e-10_m3_C": -5.02}, {"percent_of_the_conductivity": 0.1, "part_of_the_mean_Hall_coefficient_1e-10_m3_C": -0.068}]}, "magnetoresistance": {"about": "The rise of the resistivity in a field, in % and to no finer than 0.001, for equal paths. It depends only on the field times the path. A mean is over fields and currents along x, y and z. These values have no lab check.", "transverse_mean": {"r²SCAN": {"100 T nm": 1.7, "1000 T nm": 37.0}, "PBEsol": {"100 T nm": 2.0, "1000 T nm": 40.0}, "LAK": {"100 T nm": 1.6, "1000 T nm": 35.0}, "HSE06": {"100 T nm": 1.6, "1000 T nm": 36.0}, "r²SCAN with spin–orbit coupling": {"100 T nm": 1.9, "1000 T nm": 38.0}}, "longitudinal_mean": {"r²SCAN": {"100 T nm": 0.71, "1000 T nm": 13.0}, "PBEsol": {"100 T nm": 0.92, "1000 T nm": 16.0}, "LAK": {"100 T nm": 0.63, "1000 T nm": 13.0}, "HSE06": {"100 T nm": 0.63, "1000 T nm": 13.0}, "r²SCAN with spin–orbit coupling": {"100 T nm": 0.54, "1000 T nm": 12.0}}, "in_r²SCAN_at_100_T_nm": {"field along x": {"current along x": 1.1, "current along y": 1.1, "current along z": 3.2}, "field along y": {"current along x": 1.6, "current along y": 0.32, "current along z": 1.3}, "field along z": {"current along x": 2.2, "current along y": 0.85, "current along z": 0.72}}}, "Fermi_surface": {"r²SCAN": {"rho_lambda_1e-16_ohm_m2": {"along a": 29.4, "along b": 17.3, "along c": 17.4, "mean": 20.1}, "mean_speed_1e5_m_s": 6.21, "ballistic_conductance_1e15_S_m2": {"(001)": 0.387, "(100)": 0.281, "(010)": 0.4, "(110)": 0.37, "(101)": 0.363, "(011)": 0.418, "(111)": 0.388}}, "PBEsol": {"rho_lambda_1e-16_ohm_m2": {"along a": 27.6, "along b": 17.3, "along c": 16.8, "mean": 19.5}, "mean_speed_1e5_m_s": 5.75, "ballistic_conductance_1e15_S_m2": {"(001)": 0.401, "(100)": 0.297, "(010)": 0.406, "(110)": 0.378, "(101)": 0.377, "(011)": 0.424, "(111)": 0.396}}, "LAK": {"rho_lambda_1e-16_ohm_m2": {"along a": 29.0, "along b": 17.3, "along c": 17.6, "mean": 20.2}, "mean_speed_1e5_m_s": 6.42, "ballistic_conductance_1e15_S_m2": {"(001)": 0.383, "(100)": 0.282, "(010)": 0.399, "(110)": 0.37, "(101)": 0.362, "(011)": 0.417, "(111)": 0.388}}, "HSE06": {"rho_lambda_1e-16_ohm_m2": {"along a": 29.7, "along b": 17.9, "along c": 17.6, "mean": 20.5}, "mean_speed_1e5_m_s": 7.38, "ballistic_conductance_1e15_S_m2": {"(001)": 0.383, "(100)": 0.277, "(010)": 0.39, "(110)": 0.362, "(101)": 0.359, "(011)": 0.408, "(111)": 0.38}}, "r²SCAN with spin–orbit coupling": {"rho_lambda_1e-16_ohm_m2": {"along a": 30.6, "along b": 17.4, "along c": 18.2, "mean": 20.7}, "mean_speed_1e5_m_s": 6.05, "ballistic_conductance_1e15_S_m2": {"(001)": 0.371, "(100)": 0.271, "(010)": 0.394, "(110)": 0.364, "(101)": 0.35, "(011)": 0.411, "(111)": 0.382}}}, "at_0_K": {"Hall_coefficient_1e-10_m3_C": {"r²SCAN": {"equal_mean_free_paths": {"field along a": 1.42, "field along b": -4.6, "field along c": -5.09, "mean": -2.76}, "equal_relaxation_times": {"field along a": 2.69, "field along b": -2.56, "field along c": -1.7, "mean": -0.523}}}, "largest_change_of_a_component_with_finer_meshes_and_sheets_in_r²SCAN": {"equal_mean_free_paths": {"1e-10_m3_C": 0.014, "percent_of_the_largest_component": 0.3}, "equal_relaxation_times": {"1e-10_m3_C": 0.01, "percent_of_the_largest_component": 0.4}}}, "copper_calculated_likewise": {"Hall_coefficient_at_295_K_1e-10_m3_C": {"with_the_phonons'_scattering": {"r²SCAN": -0.399, "PBEsol": -0.389, "RPBE": -0.477}, "equal_mean_free_paths": {"r²SCAN": -0.357, "PBEsol": -0.358, "LAK": -0.35, "HSE06": -0.375}, "equal_relaxation_times": {"r²SCAN": -0.452, "PBEsol": -0.453, "LAK": -0.444, "HSE06": -0.472}}, "transverse_magnetoresistance_at_100_T_nm_percent": {"r²SCAN": 0.027, "PBEsol": 0.027, "LAK": 0.027, "HSE06": 0.028}}, "structure_in_r²SCAN": {"conventional_cell": {"lengths_A": [7.3618, 4.6371, 7.9668], "angles_deg": [90.0, 90.0, 90.0]}, "primitive_vectors_A": [[7.3618, 0.0, 0.0], [0.0, 4.6371, 0.0], [0.0, 0.0, 7.9668]], "fractional_sites": [["Ca", 0.018, 0.25, 0.1899], ["Ca", 0.482, 0.75, 0.6899], ["Ca", 0.982, 0.75, 0.8101], ["Ca", 0.518, 0.25, 0.3101], ["Pd", 0.2946, 0.25, 0.8981], ["Pd", 0.2054, 0.75, 0.3981], ["Pd", 0.7054, 0.75, 0.1019], ["Pd", 0.7946, 0.25, 0.6019], ["Sn", 0.1722, 0.25, 0.5762], ["Sn", 0.3278, 0.75, 0.0762], ["Sn", 0.8278, 0.75, 0.4238], ["Sn", 0.6722, 0.25, 0.9238]]}, "notes_on_the_results": {"doubts": ["In HSE06 the program warned of a possible lower state, with a gap or unpaired spins, though true metals can get that warning too. None was searched for."]}, "run_times": ["r²SCAN relaxation of the crystal, with a search for lower electronic states, in our DFT code (12 atoms): 395 s on 32 vCPUs (AMD EPYC).", "r²SCAN Fermi sheets at 295 K, with their orbits in a magnetic field, in our DFT code, in which at least one calculation stopped for want of memory: 110 s on 16 vCPUs (Intel Xeon).", "r²SCAN Fermi sheets at 295 K, with their orbits in a magnetic field, in our DFT code (12 atoms): 75 s on 16 vCPUs (AMD EPYC 9755).", "r²SCAN Fermi sheets at 0 K, with their orbits in a magnetic field, in our DFT code, 2 runs (12 atoms): 96 s each on 16 vCPUs (Intel Xeon).", "PBEsol Fermi sheets at 295 K, with their orbits in a magnetic field, in our DFT code, in which at least one calculation stopped for want of memory: 72 s on 16 vCPUs (AMD EPYC).", "PBEsol Fermi sheets at 295 K, with their orbits in a magnetic field, in our DFT code (12 atoms): 67 s on 16 vCPUs (Intel Xeon).", "LAK Fermi sheets at 295 K, with their orbits in a magnetic field, in our DFT code (12 atoms): 419 s on 16 vCPUs (Intel Xeon).", "HSE06 Fermi sheets at 295 K, with their orbits in a magnetic field, in our DFT code (12 atoms): 239 s on 16 vCPUs (AMD EPYC).", "r²SCAN with spin–orbit coupling Fermi sheets at 295 K, with their orbits in a magnetic field, in our DFT code, in which at least one calculation stopped for want of memory: 323 s on 16 vCPUs (AMD EPYC).", "r²SCAN with spin–orbit coupling Fermi sheets at 295 K, with their orbits in a magnetic field, in our DFT code (12 atoms): 243 s on 16 vCPUs (Intel Xeon).", "r²SCAN Fermi sheets at 295 K, for the sum over their triangles, in our DFT code (12 atoms): 343 s on 16 vCPUs (Intel Xeon).", "PBEsol Fermi sheets at 295 K, for the sum over their triangles, in our DFT code (12 atoms): 37 s on 16 vCPUs (AMD EPYC).", "r²SCAN with spin–orbit coupling Fermi sheets at 295 K, for the sum over their triangles, in our DFT code (12 atoms): 139 s on 16 vCPUs (AMD EPYC)."]}